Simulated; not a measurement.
{"property": "capture of carriers at a defect's level", "host": "monoclinic ZrO₂", "formula": "ZrO2", "space_group": "P2_1/c", "defect": "an interstitial F", "symbol": "F_i", "level": "(0/-1)", "method": "Every value is calculated by DFT, and not measured, in our plane-wave PAW DFT code. Each is under its method's name: the screened hybrid HSE06; DD-r²SCAN, which is r²SCAN with a share of 1/ε∞ = 0.206 of unscreened exact exchange; the middle-range hybrid HISS; or plain r²SCAN, whose gap is too narrow. The cell has 144 sites, on r²SCAN's lattice, with one mean-value k-point and smooth cutoffs centred on 510 eV (HSE06 and HISS) and 570 eV (DD-r²SCAN and r²SCAN). Each charge's start came from a search of many sites, shapes and spins in r²SCAN and HSE06, on an earlier build. HSE06 relaxed those starts. To find two states that a downhill path joins, one charge's structure is then given the other charge and relaxed. Each method relaxed both states at those spins, and followed each along the line through the minima, with closed shells kept unpolarised. Lower electronic states were searched for at both minima's structures, and not at the other points. The points take a looser SCF tolerance than the default, which moved a test's energy by under 0.2 meV. Where the carrier leaves its orbital on the defect, the difference of the two curves is extended as a straight line. Levels have Kumagai and Oba's correction (Phys. Rev. B 89, 195205), and count from that method's own band edges. The ions beyond the cell are added, as a second vibration that a point charge displaces, to the relaxation energies, Huang–Rhys factors, light, barriers and cross-sections. Cross-sections follow Alkauskas, Yan and Van de Walle (Phys. Rev. B 90, 075202), on each method's anharmonic curves. All take HSE06's electron–phonon coupling with the bands within 26 meV of the edge, uncorrected for the cell's charge, and a point charge's Sommerfeld factor at HSE06's harmonic mean mass. That analysis is by our own code. There is no spin–orbit coupling, dispersion term, vibrational entropy or narrowing of the gap by vibrations.", "lab_check": {"result": "This kind missed most of the marks that were set before it was compared with measurements. Only its levels passed. The figures are HSE06's, mostly for Si, Ge and GaN, and no gate oxide or silicon nitride was checked.", "levels": "Passed in HSE06 and DD-r²SCAN, and missed in the other two. 55 of 57 were found, and missed by 0.13 eV on average (10% of the gap), and by up to 0.67. DD-r²SCAN's missed by 0.13, HISS's by 0.18 and r²SCAN's by 0.28. Differences within a host missed by 0.14 eV, which is 90% of their mean size, though those over 0.2 eV had the right sign in 93% of pairs. The only three in oxides (Ga₂O₃ and ZnO) were all about 0.4 eV too shallow (34 to 71% of their depth). HSE06's gaps of GaN and AlN are 8% too narrow, and the other hybrids' 5 to 16% too wide. Oxides' gaps may be further off.", "relaxation_energies": "Missed. 20 were too large by 0.17 eV on average (53% of the measured mean), as an offset and not a factor, and the other hybrids' were larger still. In GaN about 0.07 eV of that comes from how the measured ones are defined. Changes within a host were good to 28%, and those over 0.1 eV had the right sign in 96% of pairs. Ten phonon energies were 37% too low, largely as they leave out the ions beyond the cell.", "light": "Missed. All 16 energies were too low, by 0.45 eV on average (17%; DD-r²SCAN's missed by 12% and HISS's by 11%) and by up to 1.3 in ZnO, though changes over 0.2 eV within a host all had the right sign. Ten widths in GaN were within 11% on average, but their order was unreliable.", "cross_sections": "Missed badly. 30 of 44 got a value. The 16 that release under three times their relaxation energy were off by a median factor of 10, and by up to 10⁵. The other 14 were off by a median factor of about 6,000, and by up to 10¹⁰ or more, nearly all too low, as were all 7 at attractive centres.", "barriers": "Missed. The cross-sections' own had a value for only 11, which missed by 0.02 eV on average, or as much as their size. Of the 16 classical barriers on the curves, 8 were under 0.1 eV, and the rest were 0.12 to 2.3 eV. So a high barrier or a small cross-section here doesn't show that the real capture is slow."}, "known_error": "A random sample, of 69 levels of 25 defects, was repeated in HSE06 in a cell about twice as large, at one k-point. In gaps over 2 eV the levels moved by 0.3% of the gap on average, the relaxation energies by 1.5% of their mean and the barriers by 5% of theirs. In narrower gaps those were 1.3%, 7% and 27%, the last mostly in a few cases. Cross-sections typically moved under twofold, but at worst by over 10⁵ (in Ge). By the later, fuller set of those repeats, about one in nine distances between the minima, and one in seven Huang–Rhys factors, moved by 10% or more. Searching 26 crossings in all coordinates changed their barriers by about 20% of their mean, and lowered 5 by over 0.1 eV. In a small cell, VASP's HSE06 repeated 172 sums of the two relaxation energies to 0.3% of their mean in the wider gaps, and to 0.5% in the narrower. In one more it ended in another electronic state, and was 55% higher. A barrier that rests on an extended curve is rough. Searching 61 defects again, with three times the random moves, found a lower state at 7 of their 183 stable charges (4%).", "definitions": "Q is the mass-weighted distance along the straight line from the higher charge's minimum (x = 0) to the lower's (x = 1). A charge's relaxation energy is its energy at the other's structure above its own minimum. Its phonon energy is from the cell's curvature along Q about that minimum, and its Huang–Rhys factor counts the phonons in its relaxation. A barrier on the curves is the least classical energy at which the two states meet, with the carrier at its band's edge. Tunnelling or a crossing off the line can make a real activation energy far lower, and a repulsive centre's field adds to it. Marcus's is (released − λ)²/4λ, for the mean relaxation energy λ, where the two are within twofold. A capture is inverted if it releases more than the final charge's relaxation energy. Light's energies are vertical ones, between the level and that band's edge. They're given where they lie in the gap and both charges keep the carrier on the defect, and don't show that it glows. A width is at half height, for a Gaussian. It takes one vibration along the line for all those in the cell, and so is narrower than they would give wherever soft and stiff ones both take part. A cross-section is for direct capture by many phonons alone, into one final structure, and is the coefficient over √(3kT/m), with the density-of-states mass. It leaves out capture through excited or hydrogen-like states, other vibrations, Auger capture and light, so a real one can be far larger. The carrier is taken to be in its band, though many oxides trap holes by themselves. A host's atom between the sites, with an empty site beside it, has sometimes just swung aside by about 1 Å, with its bonds whole. A small v is a vacancy.", "notes_with_values_in_HSE06_unless_they_name_another_method": ["In this host HSE06 traps a hole with no defect, about 0.18 eV from its band's edge. So a defect binds one only by as much as its level is deeper than that.", "Some of these results are doubtful; see the notes after them."], "band_gap_eV": {"HSE06": 5.29, "DD-r²SCAN": 6.01, "HISS": 6.14, "r²SCAN": 4.15}, "level_above_valence_band_eV": {"HSE06": 1.22, "DD-r²SCAN": 1.64, "HISS": 1.74, "r²SCAN": 0.58}, "distance_between_the_minima_u½Å": {"HSE06": 2.79, "DD-r²SCAN": 2.84, "HISS": 2.89, "r²SCAN": 2.6}, "longest_move_of_an_atom_Å": {"HSE06": 0.26, "DD-r²SCAN": 0.25, "HISS": 0.26, "r²SCAN": 0.24}, "part_of_each_relaxation_energy_from_ions_beyond_the_cell_eV": 0.27, "states": [{"charge": 0, "net_spin_μB": 1, "structure_in_HSE06": "One F lies between the sites, with 5 O at 2.08 to 2.56 Å and 3 Zr at 2.26 to 2.47 Å.", "relaxation_is_a_rough_one_from_an_extended_curve_in": "HSE06 and r²SCAN", "relaxation_energy_eV": {"HSE06": 1.39, "DD-r²SCAN": 1.44, "HISS": 1.6, "r²SCAN": 1.19}, "phonon_energy_meV": {"HSE06": 36, "DD-r²SCAN": 36, "HISS": 37, "r²SCAN": 35}, "Huang_Rhys_factor": {"HSE06": 34.0, "DD-r²SCAN": 35.0, "HISS": 39.0, "r²SCAN": 30.0}}, {"charge": -1, "net_spin_μB": 0, "structure_in_HSE06": "One F lies between the sites, with 3 Zr at 2.15 to 2.47 Å and 6 O at 2.27 to 2.62 Å.", "relaxation_energy_eV": {"HSE06": 1.64, "DD-r²SCAN": 1.68, "HISS": 1.76, "r²SCAN": 1.47}, "phonon_energy_meV": {"HSE06": 39, "DD-r²SCAN": 39, "HISS": 40, "r²SCAN": 39}, "Huang_Rhys_factor": {"HSE06": 38.0, "DD-r²SCAN": 39.0, "HISS": 41.0, "r²SCAN": 34.0}}], "electron_capture": {"reaction": "F_i(0) + e⁻ → F_i(-1)", "centre": "neutral", "energy_released_eV": {"HSE06": 4.07, "DD-r²SCAN": 4.37, "HISS": 4.39, "r²SCAN": 3.57}, "Marcus's_barrier_eV": {"HSE06": 1.08, "DD-r²SCAN": 1.27, "HISS": 1.1, "r²SCAN": 0.94}, "emitted_light_eV": {"HSE06": 2.43, "DD-r²SCAN": 2.69, "HISS": 2.64, "r²SCAN": 2.1}, "its_width_at_0_K_eV": {"HSE06": 0.65, "DD-r²SCAN": 0.66, "HISS": 0.67, "r²SCAN": 0.64}, "absorbed_light_that_frees_the_carrier_eV": {"DD-r²SCAN": 5.81, "HISS": 5.99}, "direct_multiphonon_cross_section_at_300_K_cm²": {"HSE06": "under 1e-24", "DD-r²SCAN": "under 1e-24", "HISS": "under 1e-24", "r²SCAN": 6.4e-23}, "in_HSE06": {"coupling_eV_per_u½Å": 0.013, "coupling_taken_at": "F_i(0)", "Sommerfeld_factor_at_300_K": 1.0}}, "hole_capture": {"reaction": "F_i(-1) + h⁺ → F_i(0)", "centre": "attractive", "energy_released_eV": {"HSE06": 1.22, "DD-r²SCAN": 1.64, "HISS": 1.74, "r²SCAN": 0.58}, "barrier_rests_on_an_extended_curve_in": "HSE06, DD-r²SCAN, HISS and r²SCAN", "barrier_on_the_curves_eV": {"HSE06": 0.01, "DD-r²SCAN": 0.01, "HISS": 0.0, "r²SCAN": 0.08}, "Marcus's_barrier_eV": {"HSE06": 0.01, "DD-r²SCAN": 0.0, "HISS": 0.0, "r²SCAN": 0.1}, "emitted_light_eV": {"DD-r²SCAN": 0.2, "HISS": 0.14}, "absorbed_light_that_frees_the_carrier_eV": {"HSE06": 2.86, "DD-r²SCAN": 3.32, "HISS": 3.5, "r²SCAN": 2.05}, "doubts_on_the_cross_section": "A value over 1.3e-14 cm² passes what s-wave scattering allows at 300 K, so it only shows that the capture is very fast.", "direct_multiphonon_cross_section_at_300_K_cm²": {"HSE06": 1.2e-13, "DD-r²SCAN": 1.5e-13, "HISS": 1.6e-13, "r²SCAN": 6.6e-15}, "its_range_among_the_hybrids_in_decades": 0.1, "in_HSE06": {"coupling_eV_per_u½Å": 0.021, "coupling_taken_at": "F_i(0)", "Sommerfeld_factor_at_300_K": 13.0, "coefficient_at_300_K_cm³_per_s": 8e-07, "cross_section_cm²": {"150 K": 2.8e-13, "450 K": 7.5e-14}, "its_activation_energy_near_300_K_eV": -0.03}}, "agreement_between_methods": {"the_level_lies": {"in the gap's lower half": "HSE06, DD-r²SCAN, HISS and r²SCAN"}, "the_lower_barrier_on_the_curves_is": {"the hole's": "HSE06, DD-r²SCAN, HISS and r²SCAN"}, "the_electron's_capture_is": {"inverted": "HSE06, DD-r²SCAN, HISS and r²SCAN"}, "the_hole's_capture_is": {"not inverted": "HSE06 and r²SCAN", "inverted": "DD-r²SCAN and HISS"}, "range_of_λ_among_the_hybrids_as_percent_of_its_mean": 10}, "atoms_in_HSE06": {"orbital_that_takes_the_carrier": "By Löwdin's projections at x = 0.5 and one k-point, which can make like atoms differ, it has 62% on O1 (mostly p), 14% on O9 (mostly p) and 8% on F1 (mostly p), and 4% on the half of the atoms that is furthest from the defect.", "bonds_and_near_distances_that_change_most_Å_from_0_to_-1": ["Zr2–F1 2.373 → 2.154", "O8–Zr1 2.209 → 2.379", "Zr1–O1 2.232 → 2.066", "O1–Zr3 2.240 → 2.106", "O7–Zr3 2.259 → 2.358", "Zr4–O6 2.269 → 2.354"], "columns": "atom | place at x = 0, in Å from the defect's middle | move to x = 1, in Å | moments at x = 0 and 1, in μB | Bader charges likewise", "nearest_atoms": ["F1 | 0.00 0.00 0.00 | 0.04 0.13 -0.23 | 0.10 0.00 | -0.77 -0.81", "O1 | -0.83 -1.03 1.60 | 0.03 0.04 -0.04 | 0.71 0.00 | -0.86 -1.31", "Zr1 | 0.66 -2.13 0.36 | -0.09 0.11 0.05 | 0.01 0.00 | 2.75 2.74", "Zr2 | 1.03 0.06 -2.13 | -0.01 0.02 -0.01 | 0.00 0.00 | 2.74 2.75", "O2 | 0.02 -1.68 -1.68 | -0.01 -0.01 -0.01 | 0.00 0.00 | -1.32 -1.32", "Zr3 | -2.24 0.55 0.87 | 0.10 -0.06 0.01 | 0.00 0.00 | 2.74 2.74", "O3 | -1.17 2.17 0.20 | -0.01 0.02 0.01 | 0.00 0.00 | -1.32 -1.32", "O4 | 1.80 1.60 -0.79 | 0.04 0.03 -0.02 | 0.00 0.00 | -1.38 -1.37", "O5 | 2.28 -1.00 -0.56 | -0.01 0.01 0.01 | 0.00 0.00 | -1.38 -1.39", "O6 | 1.31 1.65 1.85 | 0.01 -0.01 -0.03 | 0.00 0.00 | -1.39 -1.39", "Zr4 | 0.27 0.10 3.14 | -0.06 -0.08 -0.02 | -0.01 0.00 | 2.73 2.72", "O7 | -3.40 1.57 -0.79 | 0.01 0.00 -0.02 | 0.00 0.00 | -1.39 -1.39", "O8 | 1.77 -3.66 -0.78 | 0.01 -0.02 -0.01 | 0.00 0.00 | -1.38 -1.38", "O9 | -1.02 -1.36 3.86 | -0.03 0.03 0.16 | 0.14 0.00 | -1.26 -1.32", "O10 | -1.40 -0.60 6.45 | -0.02 -0.02 0.07 | 0.00 0.00 | -1.34 -1.34"]}, "curves_in_HSE06": {"columns": "x | Q in u½Å | the cell's energy in eV above its own minimum, of F_i(0) | of F_i(-1). Brackets mark a point that the curve leaves out, as one charge's electrons are changing their state there or before it, and a dash one that wasn't obtained.", "points": ["-1.41 | -3.93 | 2.613 | (7.417)", "-1.05 | -2.92 | 1.410 | 5.506", "-0.69 | -1.94 | 0.608 | 3.832", "-0.34 | -0.96 | 0.147 | 2.442", "0.00 | 0.00 | 0.000 | 1.370", "0.25 | 0.70 | 0.074 | 0.779", "0.50 | 1.40 | 0.291 | 0.351", "0.75 | 2.09 | 0.635 | 0.089", "1.00 | 2.79 | (1.056) | 0.000", "1.32 | 3.67 | (1.234) | 0.147", "1.63 | 4.56 | – | 0.611", "1.95 | 5.44 | – | 1.414", "2.27 | 6.33 | – | 2.619"]}, "host_crystal": {"primitive_cell_Å": ["5.1534 0.0000 -0.0098", "0.0000 5.2249 0.0000", "-0.8617 0.0000 5.2606"], "supercell_matrix": [[-1, -2, -1], [1, -2, 1], [-2, 1, 1]], "nearest_image_Å": 12.5, "means_over_directions_in_r²SCAN": {"optical_permittivity": 4.86, "static_permittivity": 20.1, "mean_longitudinal_optical_phonon_meV": 87}, "masses_of_one_band_and_valley_in_HSE06": {"electron": {"density_of_states": 3.1, "harmonic_mean": 1.4}, "hole": {"density_of_states": 3.3, "harmonic_mean": 2.6}}}, "notes_on_the_results": {"notes_with_values_in_HSE06_unless_they_name_another_method": ["This F_i(0) lies 0.12 eV above the lowest that was found at that charge, and so is metastable. The level between the two charges' lowest states is at 1.34 eV from the valence band's edge."]}, "run_times": ["HSE06 relaxation and search for lower electronic states in our DFT code, 4 runs (145 atoms): 21 to 37 s each on one H200.", "HSE06 in our DFT code: both charges' relaxations, the points of both curves, and the searches for lower electronic states (145 atoms): 152 s on one H200.", "HSE06 relaxation of the perfect supercell, and band edges in the primitive cell, in our DFT code (144 atoms): 16 s on one H200.", "HSE06 electron–phonon couplings with the band edges in our DFT code (145 atoms): 132 s on one H200.", "DD-r²SCAN in our DFT code: both charges' relaxations, the points of both curves, and the searches for lower electronic states (145 atoms): 218 s on one H200.", "DD-r²SCAN relaxation of the perfect supercell, and band edges in the primitive cell, in our DFT code (144 atoms): 15 s on one H200.", "HISS in our DFT code: both charges' relaxations, the points of both curves, and the searches for lower electronic states (145 atoms): 198 s on one H200.", "HISS relaxation of the perfect supercell, and band edges in the primitive cell, in our DFT code (144 atoms): 33 s on one H200.", "r²SCAN in our DFT code: both charges' relaxations, the points of both curves, and the searches for lower electronic states (145 atoms): 967 s on 32 vCPUs (Intel Xeon).", "r²SCAN relaxation of the perfect supercell, and band edges in the primitive cell, in our DFT code (144 atoms): 18 s on 32 vCPUs (Intel Xeon)."]}